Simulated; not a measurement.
{"film": "amorphous In–Zn oxide (In:Zn = 2:1)", "defect": "one added F", "series": "Added F atoms in amorphous In–Zn oxide (In:Zn = 2:1), from site to site", "method": "Plane-wave PAW DFT in our DFT code, at the one k-point (¼, ¼, ¼) and at the film's own fixed lattice. r²SCAN found the structures, with the middle of a smooth cutoff at 330 eV in the searches and then at 540 eV. HSE06, DD-PBE0 and HISS are single points at those structures, at 510 eV. DD-PBE0 has 1/ε∞ = 0.246 of exact exchange, by the film's calculated ε∞, and HISS is a double range-separated hybrid. An even number of electrons was relaxed without spin, and then tested for a lower magnetic state in r²SCAN, but not in the hybrids. \"HSE06, relaxed\" is no single point, but has each structure converged again in HSE06. At each charge DFT relaxed starting structures about the site. Where a first round of those gave a form of the wanted sort, with an even number of electrons, a learned potential proposed more. The lowest form of that sort was taken, which needn't be the lowest in the cell. Where hops were searched, it then settled, step by step, into any lower minimum that it reaches with its charge kept, either over less than 0.2 eV or, if that minimum is no hop away, by a way no higher than its lowest hop. The film wasn't annealed about it. Only the ion F⁻ was searched, between the film's atoms or in the place of an O that it pushes out. The first starts lay within about 3.5 Å of the chosen O, and were followed wherever they relaxed to. A formation energy has the Fermi level at the same method's conduction edge, counts F from ½F₂ at rest, and has Kumagai and Oba's correction for a charge's images. The edges are from a 2×2×2 mesh through Γ. Electrons that spread over more than a quarter of the atoms are the band's, and give no value. Atoms' charges and spins, lengths and harmonic wavenumbers are r²SCAN's, the last with all but the defect's own atoms held. A free energy adds the ideal gases, those atoms' modes and an O₂'s spin states, less the chosen O's three modes for each O of the film that those atoms include or replace, and no other change in the film's vibrations or edges. To see whether the glass itself had relaxed, each of r²SCAN's forms was undone and relaxed, which can miss a gain. A form one hop away wasn't, and may include one. It's the end of a hop that was recorded, and others may end lower. In, Ga and Zn count as bonded to O, F or N within 2.65, 2.35 and 2.5 Å, and to Cl within 0.35 more. Two anions are bonded within 2.1 Å, or 2.3 with Cl. A metal's count of O leaves out an added O₂. Its bond to O is broken or made if it passes that length by 0.15 Å on both sides. Coordinates are in Å from the middle of the defect's anions, or from the O that has most of a lone hole, as are a form's distances to the chosen site and to other forms. The film's change leaves out any atom that is added or taken out, with its bonds.", "film's_making": "The film is modelled by 8 cubic, periodic and stoichiometric cells of 168 atoms, with no surface and no hydrogen of their own. A learned potential cooled each from a melt, at 30 K/ps from 1,900 to 700 K, at no pressure. Most compositions were cooled more slowly, but those like this one then tend to crystallise. r²SCAN relaxed the cells to zero pressure, though a cube keeps a shear stress of about 1 GPa, and aged them: it put a vacancy (neutral, and +2) or a proton at each O, or a hydride beside each metal atom, relaxed, undid that and relaxed again, and kept any form that was over 0.04 eV lower with no O–O or metal–metal bond. A wider search can still find lower ones. A sputtered or ALD film isn't made so, and its structure may differ.", "known_errors": "At 30 sites of ten such defects in three compositions, r²SCAN's search was repeated with up to twice the starts and other random shakes. Of their 55 forms, 51 kept their energy within 0.05 eV. The other four differed by 0.3 to 0.5 eV (20 to 35% of r²SCAN's mean gap), two each way, so a search can miss a lower form. In cells four times as large, relaxed again in r²SCAN at the lower cutoff and with no new search, 55 formation energies moved by 0.13 eV, and 39 levels by 0.12 (root mean squares; both about 9% of that gap). Those of charged added O, of two holes and of two trapped electrons moved by up to 0.5. At the same structures, 16 r²SCAN levels differed in VASP by 0.04 eV, and 47 formation energies by 0.08 (root mean squares; 3 and 6% of that gap).", "lab_check": "No energy or level of this defect in an amorphous film was compared with a measurement, so those and their trends with composition are unchecked. In crystals, the enthalpies of making ZnF₂ and GaF₃ from their metals' oxides and F₂, with O₂ given off, were compared with measured ones, at 298 K and with r²SCAN's harmonic modes. HSE06's were 2.5% off (0.05 eV for each F; a root mean square), within our bar of 0.2 eV, r²SCAN's and DD-PBE0's 3%, and HISS's 6%. HSE06's gap of amorphous InGaZnO₄ is 21% under measured ones, and DD-PBE0's and HISS's are 8 to 9% over.", "cell": {"atoms": "In48 Zn24 O96", "side_Å": 13.02, "film's_density_g/cm³": 6.48}, "site": "cell 4, site 82, an O that was chosen at random, apart from its cell's others", "cell's_gap_eV": {"r²SCAN": 0.88, "HSE06": 1.9, "DD-PBE0": 2.55, "HISS": 2.79, "HSE06, relaxed": 1.97}, "calculated_static_permittivity_in_the_correction": 14.2, "charges": [{"charge": "−1", "starting_structures": "54", "it_is": "a fluoride ion", "its_anions": [{"atom": "F", "its_metals_(and_how_many_O_each_has)": "In at 2.08 Å (5 O), In at 2.10 Å (4 O)", "Bader_charge_e": -0.8}], "from_the_chosen_site_Å": 7.43, "film's_change": {"furthest_move": "O by 1.91 Å", "move_over_0.5_Å": "5 O and 1 Zn", "bonds_broken": "3 In–O and 1 Zn–O", "bonds_made": "3 In–O and 2 Zn–O"}, "atoms_within_3.5_Å_xyz": "F 0.00 0.00 0.00; In -1.35 -0.92 -1.29; In 1.18 1.30 1.15; Zn 1.96 0.13 -1.87; O 0.35 -0.59 -2.65; O -0.66 1.43 2.27; O 0.58 -2.46 1.26; O 2.81 0.52 -0.09; O 0.49 2.85 -0.18; O -2.89 -0.45 0.41; O -1.91 0.91 -2.18; Zn -1.20 2.55 -1.36; In -2.56 1.45 1.34; O -1.25 -2.94 -1.36", "its_own_atoms'_wavenumbers_cm⁻¹": [507, 174, 152], "formation_energy_eV": {"r²SCAN": -2.68, "HSE06": -2.55, "DD-PBE0": -2.85, "HISS": -3.21, "HSE06, relaxed": -2.58}, "of_which_the_images'_correction_in_r²SCAN_eV": 0.04, "to_add_for_a_free_energy_eV": {"against": "1 bar of F₂"}}], "note_on_the_runs": "A run of rough relaxations has up to four, with the time of all and the steps of the longest.", "run_times": ["rough r²SCAN relaxations of a search, in our DFT code, 18 runs (168 to 169 atoms): 55 to 1,438 s each on 4 vCPUs (AMD EPYC, Intel Xeon).", "relaxations with a learned potential, and not DFT (169 atoms): 7 s on one shared H100.", "r²SCAN relaxation and single point, in our DFT code, 3 runs (168 to 169 atoms): 150 to 410 s each on 8 vCPUs (AMD EPYC, Intel Xeon).", "single points in HSE06, DD-PBE0, HISS, with the search for lower states, in our DFT code (169 atoms): 38 s on one H100.", "HSE06 relaxation and single point, in our DFT code (169 atoms): 21 s on one H100.", "r²SCAN force constants by finite differences, in our DFT code, 2 runs (168 to 169 atoms): 160 to 243 s each on 8 vCPUs (AMD EPYC).", "the molecule F₂ in each method, with its modes, in our DFT code (2 atoms): 208 s on 8 vCPUs (AMD EPYC 9755).", "single points in HSE06, DD-PBE0, HISS, with the search for lower states, in our DFT code (168 atoms): 42 s on one H200.", "HSE06 relaxation and single point, in our DFT code (168 atoms): 23 s on one H200.", "single points in r²SCAN, HSE06, DD-PBE0, HISS, with the search for lower states, in our DFT code (168 atoms): 123 s on one H200.", "single points in HSE06, with the search for lower states, in our DFT code (168 atoms): 38 s on one H200."]}